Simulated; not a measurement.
{"formula": "ScCoSn", "space_group": "Pnma", "property": "orbital make-up of the electronic states", "method": {"name": "r²SCAN, with Löwdin's projections of the states", "program": "our DFT code", "known_error": "In our tests on 61 crystals, our DFT code and VASP agreed within 0.05 eV on a centre and 1 point on a share nine times in ten, but another choice of orbitals often changes a share by 10 to 60% of itself, and typically moves a centre by 0.1 eV, or by 0.3 for an early metal's d and 0.7 for a metal's p."}, "notes": ["Our DFT code projects the states on free atoms' orbitals, made orthogonal by Löwdin's method, and our own script averages over energy, so counts and shares are approximate.", "A shell's centre is the mean energy of the middle 80% of its filled states, over all its element's atoms, and its marks are the means around their 10% and 90% points. Its count includes its share of the bonds, so a formally empty shell has one too.", "Energies are from the Fermi level, and states are counted down to −12 eV, or −17 for Sc 3d, Sn 5s and Sn 5p. A shell may have gaps between its marks, so its centre is a mean and needn't be a level. Weight in a distant band can pull a mark far out, and the centre too.", "Densities of states are of both spins, and are converged to about 5%, except beside narrow peaks and in dips. Those at the Fermi level are averaged over about 0.1 eV, so beside a steep edge they take in its tail.", "The rest of the states lies in shells that aren't named, such as most elements' outer s, or in no orbital, as between the atoms. Most metals' empty p shells aren't projected on, so their neighbours' counts and shares take in part of that weight.", "The d shell of Sc is wide enough to take in part of the neighbours' states, so its weight in the filled states and at the Fermi level can be too high.", "These states are calculated without spin–orbit coupling, which would split Sn 5p.", "The remaining notes are on the crystal's structure and ground state.", "r²SCAN puts the magnetic metals Cr, Fe and Co too low in energy beside many of their compounds, so one that has been made can seem unstable, most of all where that element is among its competing phases.", "r²SCAN can give a metal moments that are too large, or that the real one lacks, and can choose the wrong order."], "caution": "The crystal's structure or ground state is in some doubt; see the notes after the results.", "values": {"filled_shells": {"Sc 3d": {"electrons_per_atom": 1.9, "centre_eV": -1.84, "lower_mark_eV": -5.5, "upper_mark_eV": -0.4}, "Co 3d": {"electrons_per_atom": 7.9, "centre_eV": -2.04, "lower_mark_eV": -3.4, "upper_mark_eV": -0.8}, "Sn 5s": {"electrons_per_atom": 1.4, "centre_eV": -8.07, "lower_mark_eV": -9.3, "upper_mark_eV": -4.9}, "Sn 5p": {"electrons_per_atom": 3.3, "centre_eV": -2.93, "lower_mark_eV": -4.8, "upper_mark_eV": -0.9}}, "states_at_the_fermi_level_per_eV_per_atom": 0.32, "mean_states_per_eV_per_atom_in_ranges_from_the_fermi_level": {"−1.5 to 0 eV": 0.99, "−0.3 to 0 eV": 0.38, "0 to 0.3 eV": 0.45, "0 to 1.5 eV": 0.64}, "shares_at_the_fermi_level_percent": {"Co 3d": 42, "Sc 3d": 35, "Sn 5p": 16, "Sn 5s": 1, "the rest": 7}, "states_at_the_fermi_level_per_eV_per_atom_of_its_element": {"Sc 3d": 0.33, "Co 3d": 0.4, "Sn 5s": 0.007, "Sn 5p": 0.15}}, "structure": {"cell": {"a": 6.895, "b": 4.417, "c": 7.303}, "sites": [["Sc", "4c", 0.0176, 0.25, 0.2228], ["Co", "4c", 0.3485, 0.25, 0.941], ["Sn", "4c", 0.225, 0.25, 0.6035]], "relaxed_in": "r²SCAN", "starting_structure": "a calculated one from the Materials Project"}, "ground_state": {"method": "r²SCAN", "program": "our DFT code", "energy_above_hull_meV_per_atom": 22, "magnetic_order": "antiferromagnetic"}, "notes_on_the_results": {"notes": ["Within 1.5 eV of the Fermi level the density of states, per eV and atom and averaged over about 0.1 eV, is highest (1.49) at −1.45 eV. Within 1.5 eV of the Fermi level it is lowest (0.31) at −0.05 eV.", "The remaining notes are on the crystal's structure and ground state.", "A non-collinear magnetic order, of which none was calculated, is likely to be lower.", "In its magnetic order, a distortion strains the crystal by up to 0.5% and shifts atoms by up to 0.02 Å, which is averaged out in the structure that is given."]}, "run_times": {"this_property": ["Our DFT code, r²SCAN single point with density of states (24 atoms, 100 k-points, 720-point k-mesh for the density of states, spin-polarised): 10 min on 16 vCPUs (AMD EPYC)."]}}